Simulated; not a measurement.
{"formula": "Y2FeIrO7", "space_group": "Imma", "property": "band gap", "method": {"name": "HSE06, without phonons or spin–orbit coupling", "program": "dft", "known_error": "In our tests on 44 magnetic insulators of 3d metals, HSE06 missed the measured gap, mostly an edge of absorption, by 0.7 eV on average, and was usually too wide."}, "notes": ["Those differ slightly, which adds to the error of any difference between the runs, and can by itself fail a check.", "HSE06 with spin–orbit coupling isn't set up here for magnets.", "Spin–orbit coupling, which is left out, may change this gap.", "An atomic sphere holds only a third to three quarters of a 4d or 5d ion's spin.", "Coordinates of k are in the reciprocal axes of the conventional cell.", "The remaining notes are on the crystal's structure and ground state.", "The magnetic orders were compared without spin–orbit coupling, which is strong on Ir, and can change which is lowest.", "r²SCAN+U can choose the wrong magnetic order, or give one to a crystal that really has none."], "caution": "Some of these results are doubtful; see the notes after them.", "values": {"band_gap_eV": 0.66, "gap_type": "direct", "valence_top_at": "zone-boundary point k = (0, 0, 1)", "conduction_bottom_at": "zone-boundary point k = (0, 0, 1)", "least_direct_gap_eV": 0.66, "band_gap_with_spin_orbit_eV": null, "sizes_of_the_largest_moments_within_atomic_spheres_μB": {"Fe": 4.02, "Ir": 0.91, "O": 0.2}}, "structure": {"cell": {"a": 7.151, "b": 7.187, "c": 10.158}, "sites": [["Y", "4a", 0, 0, 0], ["Y", "4c", 0.25, 0.25, 0.25], ["Fe", "4d", 0.25, 0.25, 0.75], ["Ir", "4b", 0, 0, 0.5], ["O", "4e", 0, 0.25, 0.126], ["O", "4e", 0, 0.25, 0.4158], ["O", "4e", 0, 0.25, 0.8377], ["O", "16j", 0.2041, 0.0351, 0.625]], "relaxed_in": "r²SCAN+U (U = 2.5 eV on Fe)", "starting_structure": "a guess, made by putting other elements into another crystal's structure, and relaxing or resizing it with learned potentials"}, "ground_state": {"method": "r²SCAN+U", "program": "dft", "energy_above_hull_meV_per_atom": 0, "band_gap_eV": 0.0, "band_gap_with_spin_orbit_eV": 0.0, "magnetic_order": "ferrimagnetic", "kind_of_order_is_decided_in_this_method": false}, "notes_on_the_results": {"notes": ["Both edges belong to the majority spin.", "HSE06 can hold up moments and open a false gap in a compound of a 4d or 5d metal that is really a metal, as many ruthenates and molybdates are.", "The structure was relaxed as a metal's, since r²SCAN+U leaves it no gap.", "The remaining notes are on the crystal's structure and ground state.", "The magnetic order is undecided, since the lowest states are too close to rank with confidence.", "The crystal comes out as a metal with its U, which suits insulators: a U favours moments, and an order of charges or orbitals that would open a gap can be missed.", "Spin–orbit coupling takes the ground state's density of states at the Fermi level from 0.09 to 0.26 per eV per atom."]}, "run_times": {"this_property": ["HSE06 single point with band energies, 2 runs (22 atoms, 4×4×4 k-mesh, spin-polarised): 2.2 min (bands at 4 k-points) and 2.4 min (bands at 5 k-points) on 16 vCPUs (AMD EPYC).", "PBEsol+U single point, 5 runs (22 atoms, 2×2×2 k-mesh, spin-polarised): 9 to 25 s each on 4 vCPUs (AMD EPYC), summing to 80 s.", "PBEsol+U search for the lowest filling of the orbitals (22 atoms, 2×2×2 k-mesh, spin-polarised, light settings): 46 s on 4 vCPUs (AMD EPYC).", "HSE06 single point with band energies (22 atoms, 4×4×4 k-mesh, bands at 5 k-points, spin-polarised): 5.9 min on 16 vCPUs (AMD EPYC).", "Together these used 2.9 vCPU-hours."]}}